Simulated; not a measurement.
{"formula": "RbCl", "space_group": "Fm-3m", "property": "relaxed structure and ground state", "method": {"name": "r²SCAN", "program": "dft", "in_general": "The crystal is relaxed with density functional theory in a plane-wave PAW code, using r²SCAN, a meta-GGA functional, with spin. DFT starts from a learned potential's guess (PET-MAD or PET-OMat) where that lies near the starting structure, and from the starting structure too where the guess goes far. A few collinear magnetic orders are tried wherever a moment survives, and the relaxation keeps the starting symmetry unless such an order lowers it. All this is at 0 K, for perfectly ordered crystals, without zero-point energy, spin–orbit coupling, a Hubbard U or long-range dispersion forces."}, "values": {"volume_Å3_per_atom": 36.18, "density_g_per_cm3": 2.77, "formation_energy_eV_per_atom": -2.225, "cohesive_energy_eV_per_atom": 3.25, "band_gap_eV": 5.55, "least_direct_gap_eV": 5.55, "magnetic_order": "none"}, "structure": {"cell": {"a": 6.615}, "sites": [["Rb", "4a", 0, 0, 0], ["Cl", "4b", 0.5, 0.5, 0.5]], "relaxed_in": "r²SCAN", "starting_structure": "a measured one from the Crystallography Open Database", "before_relaxation": {"space_group": "Fm-3m", "cell": {"a": 6.579}, "sites": [["Rb", "4a", 0, 0, 0], ["Cl", "4b", 0.5, 0.5, 0.5]]}}, "measured": ["Measured at an unlisted temperature: a = 6.579 Å (source paper unknown; COD 9009736). That cell is probably in the old kX units, and so may be 0.2% too short. The relaxed volume is 1.6% larger."], "notes_on_the_results": {"notes": ["Relaxed RbCl: space group Fm-3m, 2 atoms in the primitive cell, 36.18 Å³ per atom, 2.77 g/cm³", "Neighbours: Rb has 6 Cl at 3.31 Å [RbCl₆ octahedron]. Cl has 6 Rb at 3.31 Å.", "Formation energy: −2.225 eV per atom, from bcc Rb (space group Im-3m) and Cl₂ molecules.", "Magnetism: no moments survive from a start with parallel spins.", "Band gap (r²SCAN): 5.55 eV, direct, at Γ."]}, "run_times": {"this_calculation": ["r²SCAN single point (2 atoms, 5×5×5 k-mesh, spin-polarised): 2 s on 4 vCPUs (Intel Xeon).", "r²SCAN relaxation, 2 runs (2 atoms): 2 s (5×5×5 k-mesh, 4 steps) and 2 s (8×8×8 k-mesh, 2 steps) on 4 vCPUs (Intel Xeon).", "r²SCAN single point with band energies, 2 runs (2 atoms, 5×5×5 k-mesh): 1 s (bands at 2 k-points) and 2 s (bands at 47 k-points) on 4 vCPUs (Intel Xeon).", "Together these used 36 vCPU-seconds."]}}